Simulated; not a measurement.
{"material": "amorphous HfSiO₄ on GaN", "family": "amorphous insulators on GaN and silicon carbide", "design": {"channel": "GaN", "host": "Si", "guest": "Hf", "share": 0.5, "nitrogen": 0}, "what": "one periodic stack of amorphous HfSiO₄ and GaN(0001), with two interfaces", "formula": "Ga120Hf19H18N120O85Si19", "method": "Quenched from the melt with the learned potential PET-MAD, and partly relaxed in r²SCAN with the channel's inner planes held. The barriers use this stack's line-up, HSE06 edges for the channel, and dielectric-dependent PBE0 edges for the vibrating glass. The channel is two mirrored halves, whose backs are capped with hydrogen and face each other across a gap.", "check_against_measurements": {"summary": "Barriers for holes were compared with 18 photoemission values from three groups, mostly of simple oxides on GaN. A change of insulator within one group's values was 0.63 eV off, against 1.03 eV for predicting no change, but among the metal oxides alone it was hardly better than predicting no change. Barriers for electrons failed the same check (1.6 eV off, no better than no change), and oxynitrides, the interface's own dipole and the other properties are unchecked.", "properties": {"barrier for holes": {"bar": "missed, with an error in a change of 0.63 eV, where 0.5 was allowed and predicting no change gives 1.03", "least_change_taken_as_resolved": "0.65 eV"}}, "failed": {"barrier for electrons": "an error in a change of 1.63 eV, against a bar of 0.50 and 1.60 for predicting no change"}}, "known_limit": "Against 12 measured cases on GaN and SiC, ten of this method's conduction edges were within about 0.8 eV, as often high as low. MgO's was about 3 eV too low, and that of an oxide of Al and Ti 1.5 eV too high. So a change in the barrier for electrons between insulators was no better than predicting none.", "caveats": ["By our own rule, a cell is partly crystallised if its cations' strongest Bragg peak is over half a perfect crystal's. Glassy ones have 0.15 to 0.4 of it, and some lie between.", "The hybrid's gaps of these glasses can miss those of real films by about 2 eV either way. Silica's is 9.9 eV against a measured 8.9 (Afanas'ev and Stesmans, 2000), and MgO's barriers on GaN are 2.3 eV for holes and 0.1 for electrons, against a measured 1.2 and 2.8 (Supardan and colleagues, 2019)."], "against_photoemission": "This very pair wasn't compared. In the check's HfO₂ on GaN, the barrier for holes is 0.31 eV above the median of 2 series of measurements (whose values span 1.3 eV). In the check's SiO₂ on GaN, the barrier for holes is within 0.1 eV of the median of 2 series of measurements (whose values span 1.2 eV). This design may miss by another amount.", "quench_ps": 13.8, "partly_crystallised": false, "strongest_bragg_peak_of_the_cations": 0.283, "barriers_ev": {"electrons": 3.105, "holes": 1.301}, "r2scan_gap_at_one_k_point_ev": 1.967, "largest_force_left_ev_angstrom": 0.068, "structure_from_learned_potential": {"lattice_angstrom": [[9.567, 5.524, 0.0], [-9.567, 5.524, 0.0], [0.0, 0.0, 45.785]], "sites_fractional": [["Ga", 0.9972, 0.498, 0.6116], ["Ga", 0.1666, 0.8424, 0.6138], ["Ga", 0.9983, 0.9989, 0.6124], ["Ga", 0.1664, 0.3249, 0.6155], ["Ga", 0.3337, 0.6677, 0.6127], ["Ga", 0.3341, 0.1669, 0.6127], ["Ga", 0.4985, 0.5001, 0.6055], ["Ga", 0.6634, 0.8358, 0.6108], ["Ga", 0.4971, 0.0005, 0.6143], ["Ga", 0.6668, 0.3347, 0.6129], ["Ga", 0.8353, 0.6659, 0.6114], ["Ga", 0.8371, 0.1685, 0.6128], ["N", 0.1648, 0.6702, 0.6008], ["N", 0.3349, 0.0032, 0.598], ["N", 0.1666, 0.1638, 0.5987], ["N", 0.3287, 0.4953, 0.5991], ["N", 0.4964, 0.8355, 0.5982], ["N", 0.5016, 0.3341, 0.5983], ["N", 0.6667, 0.6673, 0.5988], ["N", 0.8342, 0.0014, 0.5977], ["N", 0.667, 0.1673, 0.6005], ["N", 0.8312, 0.4967, 0.5973], ["N", 0.9987, 0.8339, 0.5985], ["N", 0.0058, 0.3353, 0.5991], ["Ga", 0.1662, 0.6678, 0.5569], ["Ga", 0.3337, 0.0002, 0.5561], ["Ga", 0.1666, 0.1665, 0.5563], ["Ga", 0.3303, 0.4987, 0.5556], ["Ga", 0.4993, 0.8344, 0.556], ["Ga", 0.5002, 0.3315, 0.5552], ["Ga", 0.6684, 0.6683, 0.5552], ["Ga", 0.8344, 0.001, 0.5557], ["Ga", 0.6666, 0.1661, 0.5569], ["Ga", 0.8329, 0.499, 0.5555], ["Ga", 0.0008, 0.8342, 0.556], ["Ga", 0.0011, 0.3332, 0.5565], ["N", 0.0, 0.5, 0.5421], ["N", 0.1667, 0.8333, 0.5421], ["N", 0.0, 0.0, 0.5421], ["N", 0.1667, 0.3333, 0.5421], ["N", 0.3333, 0.6667, 0.5421], ["N", 0.3333, 0.1667, 0.5421], ["N", 0.5, 0.5, 0.5421], ["N", 0.6667, 0.8333, 0.5421], ["N", 0.5, 0.0, 0.5421], ["N", 0.6667, 0.3333, 0.5421], ["N", 0.8333, 0.6667, 0.5421], ["N", 0.8333, 0.1667, 0.5421], ["Ga", 0.0, 0.5, 0.4994], ["Ga", 0.1667, 0.8333, 0.4994], ["Ga", 0.0, 0.0, 0.4994], ["Ga", 0.1667, 0.3333, 0.4994], ["Ga", 0.3333, 0.6667, 0.4994], ["Ga", 0.3333, 0.1667, 0.4994], ["Ga", 0.5, 0.5, 0.4994], ["Ga", 0.6667, 0.8333, 0.4994], ["Ga", 0.5, 0.0, 0.4994], ["Ga", 0.6667, 0.3333, 0.4994], ["Ga", 0.8333, 0.6667, 0.4994], ["Ga", 0.8333, 0.1667, 0.4994], ["N", 0.1667, 0.6667, 0.4854], ["N", 0.3333, 1.0, 0.4854], ["N", 0.1667, 0.1667, 0.4854], ["N", 0.3333, 0.5, 0.4854], ["N", 0.5, 0.8333, 0.4854], ["N", 0.5, 0.3333, 0.4854], ["N", 0.6667, 0.6667, 0.4854], ["N", 0.8333, 1.0, 0.4854], ["N", 0.6667, 0.1667, 0.4854], ["N", 0.8333, 0.5, 0.4854], ["N", 0.0, 0.8333, 0.4854], ["N", 1.0, 0.3333, 0.4854], ["Ga", 0.1667, 0.6667, 0.4426], ["Ga", 0.3333, 1.0, 0.4426], ["Ga", 0.1667, 0.1667, 0.4426], ["Ga", 0.3333, 0.5, 0.4426], ["Ga", 0.5, 0.8333, 0.4426], ["Ga", 0.5, 0.3333, 0.4426], ["Ga", 0.6667, 0.6667, 0.4426], ["Ga", 0.8333, 1.0, 0.4426], ["Ga", 0.6667, 0.1667, 0.4426], ["Ga", 0.8333, 0.5, 0.4426], ["Ga", 0.0, 0.8333, 0.4426], ["Ga", 1.0, 0.3333, 0.4426], ["N", 0.0, 0.5, 0.4287], ["N", 0.1667, 0.8333, 0.4287], ["N", 0.0, 0.0, 0.4287], ["N", 0.1667, 0.3333, 0.4287], ["N", 0.3333, 0.6667, 0.4287], ["N", 0.3333, 0.1667, 0.4287], ["N", 0.5, 0.5, 0.4287], ["N", 0.6667, 0.8333, 0.4287], ["N", 0.5, 0.0, 0.4287], ["N", 0.6667, 0.3333, 0.4287], ["N", 0.8333, 0.6667, 0.4287], ["N", 0.8333, 0.1667, 0.4287], ["Ga", 0.0, 0.5, 0.3859], ["Ga", 0.1667, 0.8333, 0.3859], ["Ga", 0.0, 0.0, 0.3859], ["Ga", 0.1667, 0.3333, 0.3859], ["Ga", 0.3333, 0.6667, 0.3859], ["Ga", 0.3333, 0.1667, 0.3859], ["Ga", 0.5, 0.5, 0.3859], ["Ga", 0.6667, 0.8333, 0.3859], ["Ga", 0.5, 0.0, 0.3859], ["Ga", 0.6667, 0.3333, 0.3859], ["Ga", 0.8333, 0.6667, 0.3859], ["Ga", 0.8333, 0.1667, 0.3859], ["N", 0.1667, 0.6667, 0.3719], ["N", 0.3333, 1.0, 0.3719], ["N", 0.1667, 0.1667, 0.3719], ["N", 0.3333, 0.5, 0.3719], ["N", 0.5, 0.8333, 0.3719], ["N", 0.5, 0.3333, 0.3719], ["N", 0.6667, 0.6667, 0.3719], ["N", 0.8333, 1.0, 0.3719], ["N", 0.6667, 0.1667, 0.3719], ["N", 0.8333, 0.5, 0.3719], ["N", 0.0, 0.8333, 0.3719], ["N", 1.0, 0.3333, 0.3719], ["H", 0.3333, 1.0, 0.3497], ["H", 0.1667, 0.1667, 0.3497], ["H", 0.3333, 0.5, 0.3497], ["H", 0.5, 0.8333, 0.3497], ["H", 0.6667, 0.6667, 0.3497], ["H", 0.6667, 0.1667, 0.3497], ["H", 0.8333, 0.5, 0.3497], ["H", 0.0, 0.8333, 0.3497], ["H", 1.0, 0.3333, 0.3497], ["Ga", 0.0018, 0.5096, 0.9984], ["Ga", 0.1715, 0.8366, 0.0007], ["Ga", 0.9961, 0.9954, 0.9996], ["Ga", 0.1655, 0.3312, 0.0063], ["Ga", 0.3365, 0.6672, 0.9985], ["Ga", 0.3303, 0.168, 0.9978], ["Ga", 0.5031, 0.4976, 0.9985], ["Ga", 0.6662, 0.8328, 0.0011], ["Ga", 0.4999, 0.9987, 0.0004], ["Ga", 0.6601, 0.3259, 0.998], ["Ga", 0.8291, 0.6629, 0.0026], ["Ga", 0.8318, 0.1622, 0.0011], ["N", 0.1707, 0.6681, 0.0137], ["N", 0.3351, 0.0055, 0.0141], ["N", 0.1612, 0.1626, 0.0145], ["N", 0.3341, 0.4989, 0.0132], ["N", 0.4988, 0.8312, 0.0142], ["N", 0.4973, 0.3311, 0.0135], ["N", 0.6625, 0.6648, 0.0148], ["N", 0.8333, 0.9967, 0.0157], ["N", 0.6678, 0.1658, 0.0143], ["N", 0.8297, 0.4915, 0.0139], ["N", 0.0009, 0.8315, 0.0138], ["N", 0.0002, 0.3386, 0.0123], ["Ga", 0.1675, 0.6669, 0.0563], ["Ga", 0.3341, 0.0014, 0.0564], ["Ga", 0.1663, 0.1644, 0.0573], ["Ga", 0.3356, 0.5019, 0.0568], ["Ga", 0.5, 0.8334, 0.0566], ["Ga", 0.4999, 0.3329, 0.0559], ["Ga", 0.6657, 0.6664, 0.0569], ["Ga", 0.8334, 0.9992, 0.0573], ["Ga", 0.6664, 0.167, 0.0565], ["Ga", 0.8323, 0.4975, 0.0564], ["Ga", 0.0005, 0.8334, 0.0566], ["Ga", 0.9986, 0.3344, 0.0568], ["N", 0.0, 0.5, 0.0707], ["N", 0.1667, 0.8333, 0.0707], ["N", 0.0, 0.0, 0.0707], ["N", 0.1667, 0.3333, 0.0707], ["N", 0.3333, 0.6667, 0.0707], ["N", 0.3333, 0.1667, 0.0707], ["N", 0.5, 0.5, 0.0707], ["N", 0.6667, 0.8333, 0.0707], ["N", 0.5, 0.0, 0.0707], ["N", 0.6667, 0.3333, 0.0707], ["N", 0.8333, 0.6667, 0.0707], ["N", 0.8333, 0.1667, 0.0707], ["Ga", 0.0, 0.5, 0.1134], ["Ga", 0.1667, 0.8333, 0.1134], ["Ga", 0.0, 0.0, 0.1134], ["Ga", 0.1667, 0.3333, 0.1134], ["Ga", 0.3333, 0.6667, 0.1134], ["Ga", 0.3333, 0.1667, 0.1134], ["Ga", 0.5, 0.5, 0.1134], ["Ga", 0.6667, 0.8333, 0.1134], ["Ga", 0.5, 0.0, 0.1134], ["Ga", 0.6667, 0.3333, 0.1134], ["Ga", 0.8333, 0.6667, 0.1134], ["Ga", 0.8333, 0.1667, 0.1134], ["N", 0.1667, 0.6667, 0.1274], ["N", 0.3333, 1.0, 0.1274], ["N", 0.1667, 0.1667, 0.1274], ["N", 0.3333, 0.5, 0.1274], ["N", 0.5, 0.8333, 0.1274], ["N", 0.5, 0.3333, 0.1274], ["N", 0.6667, 0.6667, 0.1274], ["N", 0.8333, 1.0, 0.1274], ["N", 0.6667, 0.1667, 0.1274], ["N", 0.8333, 0.5, 0.1274], ["N", 0.0, 0.8333, 0.1274], ["N", 1.0, 0.3333, 0.1274], ["Ga", 0.1667, 0.6667, 0.1702], ["Ga", 0.3333, 1.0, 0.1702], ["Ga", 0.1667, 0.1667, 0.1702], ["Ga", 0.3333, 0.5, 0.1702], ["Ga", 0.5, 0.8333, 0.1702], ["Ga", 0.5, 0.3333, 0.1702], ["Ga", 0.6667, 0.6667, 0.1702], ["Ga", 0.8333, 1.0, 0.1702], ["Ga", 0.6667, 0.1667, 0.1702], ["Ga", 0.8333, 0.5, 0.1702], ["Ga", 0.0, 0.8333, 0.1702], ["Ga", 1.0, 0.3333, 0.1702], ["N", 0.0, 0.5, 0.1842], ["N", 0.1667, 0.8333, 0.1842], ["N", 0.0, 0.0, 0.1842], ["N", 0.1667, 0.3333, 0.1842], ["N", 0.3333, 0.6667, 0.1842], ["N", 0.3333, 0.1667, 0.1842], ["N", 0.5, 0.5, 0.1842], ["N", 0.6667, 0.8333, 0.1842], ["N", 0.5, 0.0, 0.1842], ["N", 0.6667, 0.3333, 0.1842], ["N", 0.8333, 0.6667, 0.1842], ["N", 0.8333, 0.1667, 0.1842], ["Ga", 0.0, 0.5, 0.2269], ["Ga", 0.1667, 0.8333, 0.2269], ["Ga", 0.0, 0.0, 0.2269], ["Ga", 0.1667, 0.3333, 0.2269], ["Ga", 0.3333, 0.6667, 0.2269], ["Ga", 0.3333, 0.1667, 0.2269], ["Ga", 0.5, 0.5, 0.2269], ["Ga", 0.6667, 0.8333, 0.2269], ["Ga", 0.5, 0.0, 0.2269], ["Ga", 0.6667, 0.3333, 0.2269], ["Ga", 0.8333, 0.6667, 0.2269], ["Ga", 0.8333, 0.1667, 0.2269], ["N", 0.1667, 0.6667, 0.2409], ["N", 0.3333, 1.0, 0.2409], ["N", 0.1667, 0.1667, 0.2409], ["N", 0.3333, 0.5, 0.2409], ["N", 0.5, 0.8333, 0.2409], ["N", 0.5, 0.3333, 0.2409], ["N", 0.6667, 0.6667, 0.2409], ["N", 0.8333, 1.0, 0.2409], ["N", 0.6667, 0.1667, 0.2409], ["N", 0.8333, 0.5, 0.2409], ["N", 0.0, 0.8333, 0.2409], ["N", 1.0, 0.3333, 0.2409], ["H", 0.3333, 1.0, 0.2632], ["H", 0.1667, 0.1667, 0.2632], ["H", 0.3333, 0.5, 0.2632], ["H", 0.5, 0.8333, 0.2632], ["H", 0.6667, 0.6667, 0.2632], ["H", 0.6667, 0.1667, 0.2632], ["H", 0.8333, 0.5, 0.2632], ["H", 0.0, 0.8333, 0.2632], ["H", 1.0, 0.3333, 0.2632], ["O", 0.671, 0.3698, 0.6546], ["O", 0.7946, 0.2579, 0.8078], ["O", 0.395, 0.4799, 0.91], ["O", 0.0335, 0.4762, 0.7778], ["O", 0.8457, 0.1336, 0.9628], ["O", 0.8126, 0.4809, 0.9201], ["Hf", 0.7348, 0.1752, 0.7331], ["O", 0.0672, 0.1593, 0.8565], ["O", 0.3492, 0.7146, 0.7791], ["O", 0.2346, 0.1818, 0.9041], ["Hf", 0.8618, 0.7661, 0.8882], ["O", 0.4248, 0.7612, 0.9053], ["Si", 0.4208, 0.8808, 0.7723], ["O", 0.4931, 0.1777, 0.8361], ["O", 0.4604, 0.9463, 0.8581], ["Hf", 0.654, 0.0955, 0.8315], ["Hf", 0.2502, 0.0552, 0.754], ["O", 0.3609, 0.6563, 0.6507], ["Hf", 0.1931, 0.9885, 0.9293], ["Si", 0.7832, 0.123, 0.9], ["Si", 0.1749, 0.5495, 0.8683], ["O", 0.0753, 0.9443, 0.7158], ["O", 0.8807, 0.5348, 0.8085], ["O", 0.4117, 0.4744, 0.789], ["O", 0.7389, 0.0742, 0.8671], ["O", 0.9495, 0.459, 0.6519], ["O", 0.1523, 0.2895, 0.6556], ["O", 0.7081, 0.0126, 0.7056], ["O", 0.8703, 0.941, 0.7464], ["Hf", 0.4334, 0.2921, 0.8057], ["O", 0.9865, 0.745, 0.9229], ["O", 0.0215, 0.5749, 0.9587], ["O", 0.3495, 0.21, 0.6519], ["O", 0.7038, 0.9575, 0.8162], ["O", 0.2475, 0.4406, 0.743], ["O", 0.0338, 0.5137, 0.8487], ["Si", 0.5499, 0.1297, 0.9403], ["O", 0.3112, 0.2935, 0.8352], ["Hf", 0.512, 0.6511, 0.9302], ["Hf", 0.7455, 0.4967, 0.7354], ["O", 0.5059, 0.9959, 0.961], ["O", 0.1385, 0.3573, 0.8114], ["O", 0.4958, 0.4929, 0.9586], ["Hf", 0.821, 0.9899, 0.6731], ["O", 0.9974, 0.0014, 0.6534], ["Si", 0.321, 0.6678, 0.6839], ["O", 0.656, 0.7064, 0.8088], ["O", 0.5305, 0.3438, 0.8885], ["O", 0.2177, 0.0292, 0.8578], ["Si", 0.1761, 0.3084, 0.841], ["Si", 0.5795, 0.5942, 0.7845], ["O", 0.9692, 0.9791, 0.959], ["Hf", 0.4107, 0.4192, 0.7392], ["O", 0.4059, 0.2523, 0.759], ["Si", 0.9822, 0.1131, 0.7423], ["O", 0.901, 0.6286, 0.8639], ["O", 0.9162, 0.2802, 0.8995], ["Hf", 0.4192, 0.323, 0.9249], ["O", 0.7815, 0.3638, 0.7597], ["Hf", 0.4974, 0.2739, 0.6873], ["O", 0.4662, 0.9732, 0.8023], ["O", 0.4546, 0.7015, 0.7045], ["Hf", 0.2216, 0.5056, 0.7806], ["Si", 0.833, 0.5017, 0.6646], ["O", 0.6597, 0.1353, 0.9164], ["Hf", 0.2313, 0.7254, 0.9313], ["Si", 0.986, 0.6266, 0.8345], ["Si", 0.1377, 0.0908, 0.8764], ["O", 0.8976, 0.1826, 0.7548], ["Si", 0.4456, 0.801, 0.8703], ["O", 0.1217, 0.7717, 0.826], ["O", 0.2011, 0.8576, 0.9609], ["O", 0.8723, 0.2957, 0.7056], ["O", 0.1918, 0.9106, 0.6519], ["O", 0.6737, 0.8577, 0.6495], ["O", 0.6859, 0.8467, 0.9605], ["O", 0.0148, 0.149, 0.7049], ["O", 0.2832, 0.1741, 0.9595], ["O", 0.8152, 0.0064, 0.9147], ["O", 0.2971, 0.8009, 0.6881], ["Hf", 0.17, 0.1149, 0.6801], ["O", 0.3153, 0.9169, 0.7545], ["O", 0.179, 0.5258, 0.6916], ["O", 0.3497, 0.6699, 0.9581], ["O", 0.1195, 0.5673, 0.9003], ["O", 0.7987, 0.6202, 0.9646], ["O", 0.5915, 0.4284, 0.8315], ["O", 0.03, 0.9585, 0.8967], ["O", 0.5664, 0.94, 0.7524], ["O", 0.5747, 0.4618, 0.7103], ["O", 0.2979, 0.6892, 0.8545], ["O", 0.3323, 0.0597, 0.6959], ["Si", 0.6925, 0.8266, 0.834], ["O", 0.8559, 0.6429, 0.6497], ["Hf", 0.3027, 0.9567, 0.8319], ["O", 0.8465, 0.5185, 0.6987], ["Si", 0.9109, 0.8431, 0.7253], ["O", 0.4715, 0.0168, 0.6537], ["O", 0.6055, 0.2757, 0.9593], ["O", 0.2505, 0.8732, 0.9062], ["O", 0.2031, 0.4231, 0.8661], ["O", 0.7256, 0.3173, 0.8615], ["Si", 0.8762, 0.4033, 0.7901], ["Hf", 0.6204, 0.8231, 0.7267], ["Hf", 0.0244, 0.3438, 0.6793], ["O", 0.6037, 0.2376, 0.7163], ["O", 0.6266, 0.4845, 0.7729], ["O", 0.4155, 0.1193, 0.9236], ["O", 0.8727, 0.7004, 0.7416], ["O", 0.8233, 0.8384, 0.8517], ["O", 0.6888, 0.6989, 0.9094], ["Hf", 0.8875, 0.4324, 0.8872], ["O", 0.79, 0.8181, 0.7008], ["O", 0.2802, 0.0684, 0.7977], ["Si", 0.9025, 0.6062, 0.9428], ["O", 0.1225, 0.1382, 0.7576], ["Si", 0.8304, 0.9904, 0.9495], ["Si", 0.5824, 0.3245, 0.8573], ["Si", 0.3264, 0.9424, 0.6725], ["O", 0.5681, 0.6551, 0.7525], ["O", 0.8644, 0.1713, 0.6525], ["O", 0.3199, 0.2764, 0.7056], ["O", 0.5619, 0.7693, 0.857]]}, "structure_after_r2scan": {"lattice_angstrom": [[9.567, 5.524, 0.0], [-9.567, 5.524, 0.0], [0.0, 0.0, 45.785]], "sites_fractional": [["Ga", 0.9976, 0.4982, 0.6115], ["Ga", 0.168, 0.8402, 0.6138], ["Ga", 0.9998, 0.9995, 0.6127], ["Ga", 0.1665, 0.3258, 0.616], ["Ga", 0.3341, 0.6678, 0.6129], ["Ga", 0.3336, 0.1673, 0.6129], ["Ga", 0.4993, 0.5007, 0.6063], ["Ga", 0.6639, 0.8365, 0.6111], ["Ga", 0.4972, 0.0011, 0.6146], ["Ga", 0.6671, 0.3349, 0.6131], ["Ga", 0.8363, 0.6667, 0.6117], ["Ga", 0.8376, 0.1689, 0.6131], ["N", 0.1654, 0.669, 0.6003], ["N", 0.335, 0.0037, 0.5981], ["N", 0.1669, 0.165, 0.5987], ["N", 0.3298, 0.4962, 0.5992], ["N", 0.4968, 0.836, 0.5983], ["N", 0.502, 0.3345, 0.5985], ["N", 0.6676, 0.6681, 0.5988], ["N", 0.8354, 0.002, 0.5979], ["N", 0.6673, 0.1676, 0.6005], ["N", 0.8316, 0.4971, 0.5974], ["N", 0.0004, 0.8344, 0.5986], ["N", 0.0058, 0.3354, 0.5991], ["Ga", 0.1663, 0.6677, 0.5568], ["Ga", 0.3337, 0.0004, 0.5563], ["Ga", 0.1665, 0.1666, 0.5565], ["Ga", 0.3304, 0.4988, 0.5559], ["Ga", 0.4993, 0.8346, 0.5562], ["Ga", 0.5002, 0.3316, 0.5554], ["Ga", 0.6684, 0.6683, 0.5554], ["Ga", 0.8346, 0.0011, 0.556], ["Ga", 0.6665, 0.1661, 0.5571], ["Ga", 0.833, 0.4992, 0.5556], ["Ga", 0.001, 0.8344, 0.5562], ["Ga", 0.0012, 0.3333, 0.5566], ["N", 0.0, 0.5, 0.5421], ["N", 0.1667, 0.8333, 0.5421], ["N", 0.0, 0.0, 0.5421], ["N", 0.1667, 0.3333, 0.5421], ["N", 0.3333, 0.6667, 0.5421], ["N", 0.3333, 0.1667, 0.5421], ["N", 0.5, 0.5, 0.5421], ["N", 0.6667, 0.8333, 0.5421], ["N", 0.5, 0.0, 0.5421], ["N", 0.6667, 0.3333, 0.5421], ["N", 0.8333, 0.6667, 0.5421], ["N", 0.8333, 0.1667, 0.5421], ["Ga", 0.0, 0.5, 0.4994], ["Ga", 0.1667, 0.8333, 0.4994], ["Ga", 0.0, 0.0, 0.4994], ["Ga", 0.1667, 0.3333, 0.4994], ["Ga", 0.3333, 0.6667, 0.4994], ["Ga", 0.3333, 0.1667, 0.4994], ["Ga", 0.5, 0.5, 0.4994], ["Ga", 0.6667, 0.8333, 0.4994], ["Ga", 0.5, 0.0, 0.4994], ["Ga", 0.6667, 0.3333, 0.4994], ["Ga", 0.8333, 0.6667, 0.4994], ["Ga", 0.8333, 0.1667, 0.4994], ["N", 0.1667, 0.6667, 0.4854], ["N", 0.3333, 1.0, 0.4854], ["N", 0.1667, 0.1667, 0.4854], ["N", 0.3333, 0.5, 0.4854], ["N", 0.5, 0.8333, 0.4854], ["N", 0.5, 0.3333, 0.4854], ["N", 0.6667, 0.6667, 0.4854], ["N", 0.8333, 1.0, 0.4854], ["N", 0.6667, 0.1667, 0.4854], ["N", 0.8333, 0.5, 0.4854], ["N", 0.0, 0.8333, 0.4854], ["N", 1.0, 0.3333, 0.4854], ["Ga", 0.1667, 0.6667, 0.4426], ["Ga", 0.3333, 1.0, 0.4426], ["Ga", 0.1667, 0.1667, 0.4426], ["Ga", 0.3333, 0.5, 0.4426], ["Ga", 0.5, 0.8333, 0.4426], ["Ga", 0.5, 0.3333, 0.4426], ["Ga", 0.6667, 0.6667, 0.4426], ["Ga", 0.8333, 1.0, 0.4426], ["Ga", 0.6667, 0.1667, 0.4426], ["Ga", 0.8333, 0.5, 0.4426], ["Ga", 0.0, 0.8333, 0.4426], ["Ga", 1.0, 0.3333, 0.4426], ["N", 0.0, 0.5, 0.4287], ["N", 0.1667, 0.8333, 0.4287], ["N", 0.0, 0.0, 0.4287], ["N", 0.1667, 0.3333, 0.4287], ["N", 0.3333, 0.6667, 0.4287], ["N", 0.3333, 0.1667, 0.4287], ["N", 0.5, 0.5, 0.4287], ["N", 0.6667, 0.8333, 0.4287], ["N", 0.5, 0.0, 0.4287], ["N", 0.6667, 0.3333, 0.4287], ["N", 0.8333, 0.6667, 0.4287], ["N", 0.8333, 0.1667, 0.4287], ["Ga", 0.0, 0.5, 0.3859], ["Ga", 0.1667, 0.8333, 0.3859], ["Ga", 0.0, 0.0, 0.3859], ["Ga", 0.1667, 0.3333, 0.3859], ["Ga", 0.3333, 0.6667, 0.3859], ["Ga", 0.3333, 0.1667, 0.3859], ["Ga", 0.5, 0.5, 0.3859], ["Ga", 0.6667, 0.8333, 0.3859], ["Ga", 0.5, 0.0, 0.3859], ["Ga", 0.6667, 0.3333, 0.3859], ["Ga", 0.8333, 0.6667, 0.3859], ["Ga", 0.8333, 0.1667, 0.3859], ["N", 0.1667, 0.6667, 0.3719], ["N", 0.3333, 1.0, 0.3719], ["N", 0.1667, 0.1667, 0.3719], ["N", 0.3333, 0.5, 0.3719], ["N", 0.5, 0.8333, 0.3719], ["N", 0.5, 0.3333, 0.3719], ["N", 0.6667, 0.6667, 0.3719], ["N", 0.8333, 1.0, 0.3719], ["N", 0.6667, 0.1667, 0.3719], ["N", 0.8333, 0.5, 0.3719], ["N", 0.0, 0.8333, 0.3719], ["N", 1.0, 0.3333, 0.3719], ["H", 0.3333, 1.0, 0.3497], ["H", 0.1667, 0.1667, 0.3497], ["H", 0.3333, 0.5, 0.3497], ["H", 0.5, 0.8333, 0.3497], ["H", 0.6667, 0.6667, 0.3497], ["H", 0.6667, 0.1667, 0.3497], ["H", 0.8333, 0.5, 0.3497], ["H", 0.0, 0.8333, 0.3497], ["H", 1.0, 0.3333, 0.3497], ["Ga", 0.0022, 0.5102, 0.9985], ["Ga", 0.1716, 0.8375, 0.0006], ["Ga", 0.9961, 0.9958, 0.9997], ["Ga", 0.1663, 0.332, 0.0058], ["Ga", 0.3365, 0.6678, 0.9984], ["Ga", 0.3311, 0.1688, 0.998], ["Ga", 0.5035, 0.4983, 0.9984], ["Ga", 0.6666, 0.8335, 0.0011], ["Ga", 0.5003, 0.9995, 0.0003], ["Ga", 0.6609, 0.3259, 0.9982], ["Ga", 0.8298, 0.6635, 0.0023], ["Ga", 0.8322, 0.1628, 0.0012], ["N", 0.1711, 0.6691, 0.0137], ["N", 0.3356, 0.0059, 0.0142], ["N", 0.1618, 0.1633, 0.0144], ["N", 0.3348, 0.4997, 0.0132], ["N", 0.4993, 0.832, 0.0141], ["N", 0.4983, 0.3321, 0.0135], ["N", 0.6635, 0.6656, 0.0146], ["N", 0.8335, 0.9972, 0.0158], ["N", 0.668, 0.1657, 0.0144], ["N", 0.8302, 0.4925, 0.0139], ["N", 0.0012, 0.832, 0.0139], ["N", 0.0008, 0.3391, 0.0123], ["Ga", 0.1676, 0.6672, 0.0562], ["Ga", 0.3341, 0.0015, 0.0563], ["Ga", 0.1663, 0.1645, 0.0571], ["Ga", 0.3356, 0.5019, 0.0566], ["Ga", 0.5, 0.8335, 0.0565], ["Ga", 0.4999, 0.3331, 0.0559], ["Ga", 0.6658, 0.6665, 0.0568], ["Ga", 0.8333, 0.9991, 0.0573], ["Ga", 0.6663, 0.1668, 0.0565], ["Ga", 0.8323, 0.4977, 0.0563], ["Ga", 0.0005, 0.8334, 0.0565], ["Ga", 0.9987, 0.3345, 0.0566], ["N", 0.0, 0.5, 0.0707], ["N", 0.1667, 0.8333, 0.0707], ["N", 0.0, 0.0, 0.0707], ["N", 0.1667, 0.3333, 0.0707], ["N", 0.3333, 0.6667, 0.0707], ["N", 0.3333, 0.1667, 0.0707], ["N", 0.5, 0.5, 0.0707], ["N", 0.6667, 0.8333, 0.0707], ["N", 0.5, 0.0, 0.0707], ["N", 0.6667, 0.3333, 0.0707], ["N", 0.8333, 0.6667, 0.0707], ["N", 0.8333, 0.1667, 0.0707], ["Ga", 0.0, 0.5, 0.1134], ["Ga", 0.1667, 0.8333, 0.1134], ["Ga", 0.0, 0.0, 0.1134], ["Ga", 0.1667, 0.3333, 0.1134], ["Ga", 0.3333, 0.6667, 0.1134], ["Ga", 0.3333, 0.1667, 0.1134], ["Ga", 0.5, 0.5, 0.1134], ["Ga", 0.6667, 0.8333, 0.1134], ["Ga", 0.5, 0.0, 0.1134], ["Ga", 0.6667, 0.3333, 0.1134], ["Ga", 0.8333, 0.6667, 0.1134], ["Ga", 0.8333, 0.1667, 0.1134], ["N", 0.1667, 0.6667, 0.1274], ["N", 0.3333, 1.0, 0.1274], ["N", 0.1667, 0.1667, 0.1274], ["N", 0.3333, 0.5, 0.1274], ["N", 0.5, 0.8333, 0.1274], ["N", 0.5, 0.3333, 0.1274], ["N", 0.6667, 0.6667, 0.1274], ["N", 0.8333, 1.0, 0.1274], ["N", 0.6667, 0.1667, 0.1274], ["N", 0.8333, 0.5, 0.1274], ["N", 0.0, 0.8333, 0.1274], ["N", 1.0, 0.3333, 0.1274], ["Ga", 0.1667, 0.6667, 0.1702], ["Ga", 0.3333, 1.0, 0.1702], ["Ga", 0.1667, 0.1667, 0.1702], ["Ga", 0.3333, 0.5, 0.1702], ["Ga", 0.5, 0.8333, 0.1702], ["Ga", 0.5, 0.3333, 0.1702], ["Ga", 0.6667, 0.6667, 0.1702], ["Ga", 0.8333, 1.0, 0.1702], ["Ga", 0.6667, 0.1667, 0.1702], ["Ga", 0.8333, 0.5, 0.1702], ["Ga", 0.0, 0.8333, 0.1702], ["Ga", 1.0, 0.3333, 0.1702], ["N", 0.0, 0.5, 0.1842], ["N", 0.1667, 0.8333, 0.1842], ["N", 0.0, 0.0, 0.1842], ["N", 0.1667, 0.3333, 0.1842], ["N", 0.3333, 0.6667, 0.1842], ["N", 0.3333, 0.1667, 0.1842], ["N", 0.5, 0.5, 0.1842], ["N", 0.6667, 0.8333, 0.1842], ["N", 0.5, 0.0, 0.1842], ["N", 0.6667, 0.3333, 0.1842], ["N", 0.8333, 0.6667, 0.1842], ["N", 0.8333, 0.1667, 0.1842], ["Ga", 0.0, 0.5, 0.2269], ["Ga", 0.1667, 0.8333, 0.2269], ["Ga", 0.0, 0.0, 0.2269], ["Ga", 0.1667, 0.3333, 0.2269], ["Ga", 0.3333, 0.6667, 0.2269], ["Ga", 0.3333, 0.1667, 0.2269], ["Ga", 0.5, 0.5, 0.2269], ["Ga", 0.6667, 0.8333, 0.2269], ["Ga", 0.5, 0.0, 0.2269], ["Ga", 0.6667, 0.3333, 0.2269], ["Ga", 0.8333, 0.6667, 0.2269], ["Ga", 0.8333, 0.1667, 0.2269], ["N", 0.1667, 0.6667, 0.2409], ["N", 0.3333, 1.0, 0.2409], ["N", 0.1667, 0.1667, 0.2409], ["N", 0.3333, 0.5, 0.2409], ["N", 0.5, 0.8333, 0.2409], ["N", 0.5, 0.3333, 0.2409], ["N", 0.6667, 0.6667, 0.2409], ["N", 0.8333, 1.0, 0.2409], ["N", 0.6667, 0.1667, 0.2409], ["N", 0.8333, 0.5, 0.2409], ["N", 0.0, 0.8333, 0.2409], ["N", 1.0, 0.3333, 0.2409], ["H", 0.3333, 1.0, 0.2632], ["H", 0.1667, 0.1667, 0.2632], ["H", 0.3333, 0.5, 0.2632], ["H", 0.5, 0.8333, 0.2632], ["H", 0.6667, 0.6667, 0.2632], ["H", 0.6667, 0.1667, 0.2632], ["H", 0.8333, 0.5, 0.2632], ["H", 0.0, 0.8333, 0.2632], ["H", 1.0, 0.3333, 0.2632], ["O", 0.6714, 0.369, 0.6546], ["O", 0.7949, 0.2593, 0.8078], ["O", 0.4011, 0.4846, 0.9092], ["O", 0.0341, 0.4743, 0.7774], ["O", 0.8424, 0.132, 0.963], ["O", 0.8131, 0.4752, 0.9205], ["Hf", 0.732, 0.1714, 0.7333], ["O", 0.0687, 0.1604, 0.8566], ["O", 0.3488, 0.7151, 0.779], ["O", 0.2377, 0.1867, 0.904], ["Hf", 0.8665, 0.7686, 0.8879], ["O", 0.4291, 0.7627, 0.9052], ["Si", 0.4203, 0.8812, 0.7723], ["O", 0.4948, 0.1781, 0.8367], ["O", 0.4638, 0.9476, 0.8584], ["Hf", 0.656, 0.0954, 0.8315], ["Hf", 0.2527, 0.0594, 0.7557], ["O", 0.3551, 0.6576, 0.6511], ["Hf", 0.2017, 0.9933, 0.9289], ["Si", 0.7857, 0.1237, 0.8999], ["Si", 0.1773, 0.5511, 0.868], ["O", 0.0709, 0.9431, 0.7141], ["O", 0.8837, 0.5365, 0.808], ["O", 0.4157, 0.478, 0.7891], ["O", 0.7422, 0.0751, 0.867], ["O", 0.9502, 0.4613, 0.6517], ["O", 0.152, 0.2942, 0.6559], ["O", 0.7068, 0.0102, 0.7054], ["O", 0.8663, 0.9368, 0.7455], ["Hf", 0.4362, 0.2958, 0.8063], ["O", 0.9897, 0.7389, 0.9216], ["O", 0.0225, 0.5744, 0.9589], ["O", 0.3461, 0.2071, 0.652], ["O", 0.7058, 0.9582, 0.816], ["O", 0.2462, 0.4366, 0.7434], ["O", 0.0369, 0.5154, 0.8482], ["Si", 0.5528, 0.1311, 0.9402], ["O", 0.3149, 0.2976, 0.8359], ["Hf", 0.5165, 0.655, 0.9295], ["Hf", 0.747, 0.497, 0.7354], ["O", 0.5032, 0.9959, 0.9609], ["O", 0.1416, 0.3599, 0.8118], ["O", 0.4979, 0.4959, 0.9585], ["Hf", 0.821, 0.991, 0.6731], ["O", 0.9998, 0.0037, 0.6534], ["Si", 0.3214, 0.6671, 0.6849], ["O", 0.6613, 0.7066, 0.8093], ["O", 0.5342, 0.3457, 0.8886], ["O", 0.2207, 0.0315, 0.8584], ["Si", 0.1782, 0.31, 0.8413], ["Si", 0.5837, 0.5966, 0.7847], ["O", 0.9684, 0.9797, 0.9594], ["Hf", 0.4132, 0.4236, 0.7389], ["O", 0.4055, 0.2566, 0.7596], ["Si", 0.9786, 0.1091, 0.7425], ["O", 0.9028, 0.6292, 0.8636], ["O", 0.918, 0.2813, 0.8998], ["Hf", 0.4216, 0.3269, 0.9244], ["O", 0.7818, 0.3629, 0.7594], ["Hf", 0.4966, 0.2708, 0.6874], ["O", 0.4671, 0.9734, 0.8024], ["O", 0.4526, 0.685, 0.7047], ["Hf", 0.2225, 0.506, 0.7807], ["Si", 0.8325, 0.5022, 0.6647], ["O", 0.6608, 0.1328, 0.9165], ["Hf", 0.2295, 0.7246, 0.9314], ["Si", 0.9879, 0.6275, 0.8342], ["Si", 0.14, 0.0932, 0.8767], ["O", 0.8927, 0.1766, 0.7552], ["Si", 0.4494, 0.8021, 0.8702], ["O", 0.1239, 0.7735, 0.8262], ["O", 0.1993, 0.8586, 0.9609], ["O", 0.871, 0.293, 0.7061], ["O", 0.1908, 0.8901, 0.6524], ["O", 0.6723, 0.8601, 0.6496], ["O", 0.6855, 0.8464, 0.9604], ["O", 0.0138, 0.149, 0.7053], ["O", 0.2869, 0.1757, 0.9597], ["O", 0.8179, 0.0076, 0.9147], ["O", 0.3149, 0.809, 0.6913], ["Hf", 0.1687, 0.116, 0.6815], ["O", 0.3153, 0.9192, 0.7549], ["O", 0.1748, 0.53, 0.6926], ["O", 0.3481, 0.6699, 0.9581], ["O", 0.1219, 0.5687, 0.9], ["O", 0.804, 0.625, 0.9642], ["O", 0.5953, 0.4292, 0.8317], ["O", 0.0344, 0.9608, 0.8973], ["O", 0.5638, 0.9371, 0.752], ["O", 0.5765, 0.4592, 0.7103], ["O", 0.3016, 0.6905, 0.8544], ["O", 0.329, 0.0577, 0.6955], ["Si", 0.6968, 0.8288, 0.8339], ["O", 0.8523, 0.6427, 0.6501], ["Hf", 0.3056, 0.958, 0.8327], ["O", 0.8475, 0.5157, 0.6987], ["Si", 0.9083, 0.8411, 0.724], ["O", 0.4723, 0.019, 0.654], ["O", 0.611, 0.276, 0.9596], ["O", 0.2564, 0.8753, 0.9064], ["O", 0.2034, 0.4232, 0.8666], ["O", 0.7287, 0.3175, 0.8619], ["Si", 0.8772, 0.4034, 0.7899], ["Hf", 0.6178, 0.8201, 0.7262], ["Hf", 0.0231, 0.347, 0.6798], ["O", 0.6, 0.2319, 0.7163], ["O", 0.6302, 0.4868, 0.7729], ["O", 0.4201, 0.1237, 0.9233], ["O", 0.8733, 0.7005, 0.7409], ["O", 0.8286, 0.8433, 0.8519], ["O", 0.6948, 0.7015, 0.9094], ["Hf", 0.8914, 0.4339, 0.8871], ["O", 0.7865, 0.815, 0.6998], ["O", 0.2838, 0.0726, 0.7987], ["Si", 0.9035, 0.604, 0.9424], ["O", 0.1171, 0.1307, 0.7581], ["Si", 0.8303, 0.9906, 0.9495], ["Si", 0.586, 0.3248, 0.8575], ["Si", 0.3279, 0.9392, 0.6731], ["O", 0.573, 0.6588, 0.7529], ["O", 0.8643, 0.1727, 0.6527], ["O", 0.3207, 0.2759, 0.706], ["O", 0.5657, 0.771, 0.8568]]}, "definitions": "The barrier for holes is the channel's valence edge less the insulator's, and that for electrons is the insulator's conduction edge less the channel's. By our own rule, the glass's valence edge passes over one filled level for every 20 anions, which in oxides usually puts it 0.2 to 0.7 eV under the highest, and with nitrogen can put it further. Its conduction edge passes over up to as many empty levels that are spread over fewer than ten atoms.", "run_times": ["r²SCAN and HSE06 on the channel's crystal (4 atoms): 11 s on 16 vCPUs (Intel Xeon).", "melt, quench and vibrations of the glass with PET-MAD, 6 runs (108 atoms): 848 to 2,033 s each on 4 vCPUs (AMD EPYC, Intel Xeon).", "r²SCAN relaxation of the glass in the DFT code, 6 runs (108 atoms): 125 to 521 s each on 16 vCPUs (AMD EPYC, Intel Xeon).", "levels of the glass in the DFT code, once with HSE06 and twice with dielectric-dependent PBE0, 6 runs (108 atoms): 339 to 556 s each on 16 vCPUs (AMD EPYC).", "melt and quench of the insulator on the channel with PET-MAD, 10 runs (291 atoms): 788 to 2,720 s each on 16 vCPUs (AMD EPYC, Intel Xeon).", "r²SCAN relaxation of the stack in the DFT code, 10 runs (381 atoms): 470 to 856 s each on 16 vCPUs (AMD EPYC)."]}